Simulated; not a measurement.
{"formula": "Sr2CaSn6", "space_group": "C2/m", "property": "orbital make-up of the electronic states", "method": {"name": "r²SCAN, with Löwdin's projections of the states", "program": "our DFT code", "known_error": "In our tests on 61 crystals, our DFT code and VASP agreed within 0.05 eV on a centre and 1 point on a share nine times in ten, but another choice of orbitals often changes a share by 10 to 60% of itself, and typically moves a centre by 0.1 eV, or by 0.3 for an early metal's d and 0.7 for a metal's p."}, "notes": ["Our DFT code projects the states on free atoms' orbitals, made orthogonal by Löwdin's method, and our own script averages over energy, so counts and shares are approximate.", "A shell's centre is the mean energy of the middle 80% of its filled states, over all its element's atoms, and its marks are the means around their 10% and 90% points. Its count includes its share of the bonds, so a formally empty shell has one too.", "Energies are from the Fermi level, and states are counted down to −17 eV. A shell may have gaps between its marks, so its centre is a mean and needn't be a level. Weight in a distant band can pull a mark far out, and the centre too.", "Densities of states are of both spins, and are converged to about 5%, except beside narrow peaks and in dips. Those at the Fermi level are averaged over about 0.1 eV, so beside a steep edge they take in its tail.", "The rest of the states lies in shells that aren't named, such as most elements' outer s, or in no orbital, as between the atoms. Most metals' empty p shells aren't projected on, so their neighbours' counts and shares take in part of that weight.", "The empty d shells of Sr and Ca are projected on for the shares, and not for the counts.", "The d shells of Sr and Ca are wide enough to take in part of the neighbours' states, so their weight at the Fermi level can be too high.", "These states are calculated without spin–orbit coupling, which would split Sn 5p."], "structure": {"cell": {"a": 12.6, "b": 6.861, "c": 6.512, "beta": 96.62}, "sites": [["Sr", "4i", 0.3419, 0, 0.1648], ["Ca", "2a", 0, 0, 0], ["Sn", "4i", 0.1745, 0, 0.6811], ["Sn", "8j", 0.1095, 0.2877, 0.3415]], "relaxed_in": "r²SCAN", "starting_structure": "a calculated one from the Alexandria database"}, "values": {"filled_shells": {"Sn 5s": {"electrons_per_atom": 1.6, "centre_eV": -7.29, "lower_mark_eV": -9.9, "upper_mark_eV": -3.4}, "Sn 5p": {"electrons_per_atom": 3.0, "centre_eV": -2.67, "lower_mark_eV": -6.9, "upper_mark_eV": -0.8}}, "states_at_the_fermi_level_per_eV_per_atom": 0.41, "mean_states_per_eV_per_atom_in_ranges_from_the_fermi_level": {"−1.5 to 0 eV": 0.37, "−0.3 to 0 eV": 0.3, "0 to 0.3 eV": 0.47, "0 to 1.5 eV": 0.63}, "shares_at_the_fermi_level_percent": {"Sn 5p": 60, "Sr 4d": 17, "Sn 5s": 9, "Ca 3d": 8, "the rest": 7}, "states_at_the_fermi_level_per_eV_per_atom_of_its_element": {"Sr 4d": 0.31, "Ca 3d": 0.3, "Sn 5s": 0.053, "Sn 5p": 0.37}}, "ground_state": {"method": "r²SCAN", "program": "our DFT code", "energy_above_hull_meV_per_atom": 123, "magnetic_order": "none"}, "notes_on_the_results": {"notes": ["Within 1.5 eV of the Fermi level the density of states, per eV and atom and averaged over about 0.1 eV, is highest (0.74) at +1.40 eV. Within 1.5 eV of the Fermi level it is lowest (0.23) at −0.30 eV."]}, "run_times": {"this_property": ["Our DFT code, r²SCAN single point with density of states, 2 runs (9 atoms, 6×6×6 k-mesh, 1,210-point k-mesh for the density of states): 47 to 71 s each on 16 vCPUs (Intel Xeon).", "Of these, the runs added for the analysis of the shells (methods run: r²SCAN) used 19 vCPU-minutes.", "Of these, the runs added for the analysis of the Fermi level (methods run: r²SCAN) used 13 vCPU-minutes.", "A calculation may also rest on runs that weren't added for it."]}}